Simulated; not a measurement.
{"formula": "CuSbSe2", "space_group": "Pnma", "property": "point defect", "of": {"defect": "interstitial Se"}, "method": {"name": "DD-RSH-CAM supercell at one k-point, with the atoms held where r²SCAN+rVV10 left them after a search in PBEsol, and corrected for its size", "program": "VASP 6.6.1, with our DFT code for the band gap and the permittivities, and pydefect 0.10.1 for the correction", "known_error": "This sort of defect wasn't checked systematically, but donors' levels deeper than 0.1 eV were 0.4 eV from measured ones on average, and anion vacancies' 0.2 eV."}, "notes": ["Charges from +2 to −2 were calculated, in a supercell of 64 atoms whose images lie 10.2 Å apart. There, at one mean-value k-point, away from Γ, VASP relaxed 16 defect structures with PBEsol, and then, with r²SCAN+rVV10, the best at each charge that the defect held. A relaxation stops, often at its first step in the second functional, once it is predicted to gain under 4 meV more in the first or 8 meV in the second, and that gain is counted. One that runs out of steps may have up to 50 meV left. The size correction (after Kumagai and Oba) uses a static permittivity of 16 to 55 by axis.", "Each charge's spin was chosen at a k-point that splits degenerate levels, and in PBEsol unless another came close there, so a higher one may be the true one. Only its likeliest places were calculated, so a lower one may have been missed. Only the nearest neighbours are listed, so longer bonds may be left out.", "The remaining notes are on the crystal's structure and ground state.", "r²SCAN+rVV10 puts Cu's and Ag's filled d levels too high, so such a compound's gap is typically 0.6 to 1.1 eV too narrow, and can close."], "caution": "Some of these results are doubtful; see the notes after them.", "values": {"host_band_gap_eV": 1.31, "stable_charges": [1, 0, -2], "transition_levels": [{"charges": "+1/0", "above_valence_band_eV": 0.44, "below_conduction_band_eV": 0.87}, {"charges": "0/-2", "above_valence_band_eV": 1.16, "below_conduction_band_eV": 0.15}]}, "structure": {"cell": {"a": 6.347, "b": 3.969, "c": 14.923}, "sites": [["Cu", "4c", 0.2462, 0.25, 0.1716], ["Sb", "4c", 0.2749, 0.25, 0.9404], ["Se", "4c", 0.1213, 0.25, 0.3236], ["Se", "4c", 0.3756, 0.25, 0.5972]], "relaxed_in": "r²SCAN+rVV10", "starting_structure": "a calculated one from the Materials Project"}, "ground_state": {"method": "r²SCAN+rVV10", "program": "our DFT code", "energy_above_hull_meV_per_atom": 0, "magnetic_order": "none"}, "notes_on_the_results": {"notes": ["VASP then ran DD-RSH-CAM on five of the defect's structures and on the perfect cell, with the atoms held. Those are the states that were stable in r²SCAN or might become so, and the hybrid hasn't tested any other charge. The valence-band top is the perfect cell's highest level, moved by r²SCAN's step from its k-point to the true top, and the gap of 1.3 eV is DD-RSH-CAM's by our DFT code. These values leave out spin–orbit coupling, which narrows the ground state's gap by 0.04 eV. DD-RSH-CAM's share of exact exchange falls from 100% at short range to 6% at long range, which is the inverse of the crystal's electronic permittivity, and is half way between at 0.4 Å. In our tests DD-RSH-CAM gives Cu₂O its measured gap, but makes those of CuCl, CuBr and CuI 0.5 to 0.8 eV too wide.", "As the Fermi level rises through the gap, the defect's charge goes from +1 to 0, then −2. (+1/0) lies 0.44 eV above the valence-band top and 0.87 eV below the conduction-band bottom. (0/−2) lies 1.16 eV above the valence-band top and 0.15 eV below the conduction-band bottom. It takes more than one electron at once (negative U), and there the charge −1 lies 0.31 eV higher.", "Counting from the valence-band top, the study from r²SCAN+rVV10's energies, in HSE06's gap of 1.2 eV, has (+1/0) at 0.39 eV; (0/−2) at 0.96 eV. That puts (+1/0) 0.82 eV and (0/−2) 0.25 eV below HSE06's conduction-band bottom.", "At a charge of −2, it has 2 Cu at 2.37 Å and 1 Sb at 2.56 Å. At a charge of 0, it has 1 Se at 2.39 Å, 2 Cu at 2.50 to 2.79 Å and 1 Sb at 2.65 Å, and one Se atom has moved 1.3 Å away from it. At a charge of +1, with one unpaired electron and 68% of the atoms' spin on one Cu, it has 1 Se at 2.37 Å, 2 Cu at 2.48 to 2.66 Å and 1 Sb at 2.72 Å, and one Se atom has moved 1.3 Å away from it.", "That near the conduction-band bottom, and at so high a charge, (0/−2) may not lie in the gap at all, given the error of the correction for the cell's size."]}, "run_times": {"this_property": ["Our DFT code, r²SCAN DFPT permittivity and Born charges with their ground state (16 atoms, 72 k-points, 200-point k-mesh for the density and further k-points of its own for the field's response): 4.7 min on 16 vCPUs (AMD EPYC).", "Our DFT code, RPA@r²SCAN dielectric matrix at one q-point with its ground state (16 atoms, 4 k-points, 1,568 empty bands, 150 eV screening cutoff): 78 s on 16 vCPUs (AMD EPYC).", "Our DFT code, DD-RSH-CAM single point (16 atoms, 64 k-points): 4.2 min on 32 vCPUs (AMD EPYC).", "Our DFT code, DD-RSH-CAM's screened stand-in single point with band energies (16 atoms, 64 k-points, bands at 3 k-points): 4.0 min on 32 vCPUs (AMD EPYC).", "Our DFT code, r²SCAN single point, 2 runs (16 atoms): 11 s (24 k-points) and 31 s (112 k-points) on 4 vCPUs (AMD EPYC).", "Our DFT code, r²SCAN single point with band energies, 3 runs (16 atoms, 72 k-points): from 9 s (bands at 32 k-points) to 17 s (bands at 95 k-points) on 16 vCPUs (AMD EPYC), summing to 36 s.", "Our DFT code, r²SCAN single point with band energies, 2 runs (16 atoms): 22 s (72 k-points, bands at 6 k-points) and 24 s (64 k-points, bands at 4 k-points) on 4 vCPUs (AMD EPYC).", "Our DFT code, HSE06 single point with band energies (16 atoms, 64 k-points, bands at 3 k-points): 3.3 min on 32 vCPUs (AMD EPYC).", "Our DFT code, HSE06 single point (16 atoms, 64 k-points): 2.2 min on 32 vCPUs (AMD EPYC).", "Our DFT code, r²SCAN DFPT Γ-point phonons, permittivity and Born charges with their ground state (16 atoms, 72 k-points, 200-point k-mesh for the density and further k-points of its own for the field's response): 6.0 min on 16 vCPUs (AMD EPYC).", "pydefect, finite-size charge corrections, 19 runs: 2 to 5 s each on 4 vCPUs (AMD EPYC), summing to 53 s.", "Its runs, timed or not, include those on the perfect crystal, and the semilocal search for the defect's structures."]}}